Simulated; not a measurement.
{"series": "Loss of F from GaF2Z as a radical, in the gas", "what_changes": "the ligand Z, which stays", "about": "These values are gathered from the members' own records, and the series may have further members that aren't given here. A pair of members is compared in the methods that have both. The methods disagree on it if two put it in opposite orders, each by more than any stated margin, and it's otherwise too close to tell if one is within that margin. Signs are counted likewise. A percentage is null where the mean size is within the margin. Agreement between methods doesn't show that they're right.", "quantities": [{"quantity": "the reaction's enthalpy at 298 K, in kJ/mol", "methods_and_checks": ["Single points, in Gaussian bases, on PBE0-D3(BJ) structures, with shared vibrational and spin–orbit terms. CCSD(T) is in a triple-zeta basis, with MP2's correction to quadruple zeta. A member may never have been made. The check that follows covers only the members that are marked as within it. On 36 measured main-group bond enthalpies (nearly all to H, halogens or alkyls, and none of them to Ga or In), ωB97M-V is off by a mean of 10 kJ/mol (3.1%), and passes the marks that were set beforehand."], "members": [{"member": "GaHF2 (Z = H)", "ωB97M-V": 527.7, "PBE0-D3(BJ)": 515.4, "r²SCAN-D4": 523.8, "ωB97M(2)": 531.5, "CCSD(T)": 536.4}, {"member": "GaMeF2 (Z = Me)", "ωB97M-V": 531.2, "PBE0-D3(BJ)": 519.2, "r²SCAN-D4": 527.3, "ωB97M(2)": 535.2, "CCSD(T)": 539.4}, {"member": "GaF3 (Z = F)", "ωB97M-V": 494.5, "PBE0-D3(BJ)": 483.6, "r²SCAN-D4": 491.0, "ωB97M(2)": 497.8, "CCSD(T)": 506.8}, {"member": "GaF2Cl (Z = Cl)", "ωB97M-V": 498.5, "PBE0-D3(BJ)": 486.5, "r²SCAN-D4": 495.3, "ωB97M(2)": 503.1, "CCSD(T)": 509.2}, {"member": "GaF2(OH) (Z = OH, hydroxo)", "ωB97M-V": 504.6, "PBE0-D3(BJ)": 493.3, "r²SCAN-D4": 499.5, "ωB97M(2)": 508.3, "CCSD(T)": 515.9}], "agreement": {"margin": 4.0, "all methods": {"on_each_member's_sign": {"agree": 5, "disagree": 0}, "on_each_pair's_order": {"agree": 8, "disagree": 0, "too_close_to_tell": 2}}, "PBE0-D3(BJ) against ωB97M-V": {"on_each_member's_sign": {"agree": 5, "disagree": 0}, "on_each_pair's_order": {"agree": 8, "disagree": 0, "too_close_to_tell": 2}, "mean_difference": -11.7, "mean_absolute_difference_as_percent_of_the_mean_size": 2.3, "mean_absolute_difference_in_changes_between_members_as_percent_of_their_mean_size": 3.4}, "r²SCAN-D4 against ωB97M-V": {"on_each_member's_sign": {"agree": 5, "disagree": 0}, "on_each_pair's_order": {"agree": 8, "disagree": 0, "too_close_to_tell": 2}, "mean_difference": -3.92, "mean_absolute_difference_as_percent_of_the_mean_size": 0.8, "mean_absolute_difference_in_changes_between_members_as_percent_of_their_mean_size": 4.1}, "ωB97M(2) against ωB97M-V": {"on_each_member's_sign": {"agree": 5, "disagree": 0}, "on_each_pair's_order": {"agree": 8, "disagree": 0, "too_close_to_tell": 2}, "mean_difference": 3.88, "mean_absolute_difference_as_percent_of_the_mean_size": 0.8, "mean_absolute_difference_in_changes_between_members_as_percent_of_their_mean_size": 2.8}, "CCSD(T) against ωB97M-V": {"on_each_member's_sign": {"agree": 5, "disagree": 0}, "on_each_pair's_order": {"agree": 8, "disagree": 0, "too_close_to_tell": 2}, "mean_difference": 10.2, "mean_absolute_difference_as_percent_of_the_mean_size": 2.0, "mean_absolute_difference_in_changes_between_members_as_percent_of_their_mean_size": 10.5}}}, {"quantity": "the length of the bond that breaks, in Å", "methods_and_checks": ["Relaxed in PBE0-D3(BJ), in the DFT code. On 33 measured gas-phase bond lengths, PBE0-D3(BJ) is off by a mean of 0.009 Å (0.5%), and passes the marks that were set beforehand."], "members": [{"member": "GaHF2 (Z = H)", "PBE0-D3(BJ)": 1.732}, {"member": "GaMeF2 (Z = Me)", "PBE0-D3(BJ)": 1.74}, {"member": "GaF3 (Z = F)", "PBE0-D3(BJ)": 1.715}, {"member": "GaF2Cl (Z = Cl)", "PBE0-D3(BJ)": 1.72}, {"member": "GaF2(OH) (Z = OH, hydroxo)", "PBE0-D3(BJ)": 1.73}]}]}